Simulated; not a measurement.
{"formula": "TlSr2SbO6", "space_group": "P2_1/c", "property": "band gap", "method": {"name": "HSE06, without phonons or spin–orbit coupling, but for the values that name the coupling", "program": "dft", "known_error": "In our tests on 31 oxides and halides of Zn, Cd, Ga, In, Ge, Sn or Sb, HSE06's gap was nearly always narrower than the measured one, by 0.55 eV on average."}, "notes": ["The change that spin–orbit coupling makes to the gap is from HSE06 made self-consistent with it."], "values": {"band_gap_eV": 2.41, "gap_type": "direct", "valence_top_at": "Γ", "conduction_bottom_at": "Γ", "least_direct_gap_eV": 2.41, "band_gap_with_spin_orbit_eV": 2.4, "least_direct_gap_with_spin_orbit_eV": 2.4}, "structure": {"cell": {"a": 5.797, "b": 5.889, "c": 10.044, "beta": 125.16}, "sites": [["Tl", "2a", 0, 0, 0], ["Sr", "4e", 0.2595, 0.0427, 0.7496], ["Sb", "2d", 0.5, 0, 0.5], ["O", "4e", 0.1797, 0.0289, 0.2659], ["O", "4e", 0.2652, 0.6925, 0.0423], ["O", "4e", 0.3599, 0.2246, 0.0485]], "relaxed_in": "r²SCAN", "starting_structure": "a calculated one from the Alexandria database"}, "ground_state": {"method": "r²SCAN", "program": "dft", "energy_above_hull_meV_per_atom": 0, "band_gap_eV": 1.65, "band_gap_with_spin_orbit_eV": 1.64, "magnetic_order": "none"}, "run_times": {"this_property": ["HSE06 single point with band energies, 2 runs (20 atoms): 21 s (18 k-points, bands at 1 k-point) and 40 s (36 k-points, bands at 6 k-points) on 16 vCPUs (Intel Xeon).", "HSE06+SOC single point with band energies (20 atoms, 18 k-points, bands at 1 k-point): 75 s on 32 vCPUs (Intel Xeon).", "Together these used 56 vCPU-minutes."]}}